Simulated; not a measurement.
{"formula": "BaMn2Sn2", "space_group": "I4/mmm", "property": "Raman spectrum", "method": {"name": "harmonic modes at Γ, from force constants by displacements in r²SCAN", "program": "The DFT code, with our own scripts for the modes and their symmetries", "known_error": "In our tests on 8 metals, half of 23 measured Raman lines were met within 2.1%, but three were 13 to 15% off."}, "notes": ["The lines' areas aren't calculated.", "Scattering by magnons is left out.", "The k-points can move a metal's low modes far: in our tests a denser mesh raised one by half in one metal, and made a large imaginary one real in another.", "The values leave out spin–orbit coupling.", "The remaining notes are on the crystal's structure and ground state.", "r²SCAN can give a metal moments that are too large, or that the real one lacks, and can choose the wrong order.", "r²SCAN's large moments on Mn made several metals' volumes over 5% too large in our tests."], "caution": "Some of these results are doubtful; see the notes after them.", "structure": {"cell": {"a": 4.752, "c": 11.771}, "sites": [["Ba", "2a", 0, 0, 0], ["Mn", "4d", 0, 0.5, 0.25], ["Sn", "4e", 0, 0, 0.3735]], "relaxed_in": "r²SCAN", "starting_structure": "a calculated one from the Materials Project"}, "values": {"lines_allowed_by_symmetry": 4, "strongest_line_cm-1": null, "strongest_line_percent_of_area": null, "strongest_line_efficiency_1e-9_per_cm_per_sr": null, "total_efficiency_1e-9_per_cm_per_sr": null, "lines": [{"frequency_cm-1": 41, "symmetry": "Eg", "kinetic_energy_and_motion": "Sn 63%, Mn 37%"}, {"frequency_cm-1": 141, "symmetry": "A1g", "kinetic_energy_and_motion": "Sn 100%"}, {"frequency_cm-1": 157, "symmetry": "B1g", "kinetic_energy_and_motion": "Mn 100%"}, {"frequency_cm-1": 176, "symmetry": "Eg", "kinetic_energy_and_motion": "Mn 63%, Sn 37%"}], "optical_modes_by_where_symmetry_allows_them": {"Raman": "A1g + B1g + 2Eg", "infrared": "2A2u + 2Eu"}}, "ground_state": {"method": "r²SCAN", "program": "dft", "energy_above_hull_meV_per_atom": 0, "magnetic_order": "antiferromagnetic"}, "notes_on_the_results": {"notes": ["In r²SCAN the crystal has no gap, so any laser would be in resonance.", "A separate calculation of its harmonic spectrum, by frozen waves, found no imaginary mode at its own wavevectors."]}, "run_times": {"this_property": ["r²SCAN finite-difference Γ-point phonons with their ground state (5 atoms, 864 k-points, spin-polarised): 5.1 min on 16 vCPUs (Intel Xeon)."]}}